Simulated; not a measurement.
{"formula": "Sr2Zn2O2TeS", "space_group": "P3m1", "property": "refractive index and optical absorption", "method": {"name": "r²SCAN by independent particles, moved to HSE06's gap, without excitons, local fields, phonons or spin–orbit coupling", "program": "our DFT code", "known_error": "In our tests on 54 crystals with direct gaps over 1.2 eV, it missed the refractive index measured below the gap by 3% on average, while Abbe numbers were about a quarter too high, and absorption near the edge was often only half the measured."}, "notes": ["If p, d or f levels of Te form a band edge, spin–orbit coupling mixes them, which can brighten a weak or forbidden transition, though not one that parity forbids, and can shrink the spread between polarisations.", "The onsets share the error of HSE06's gap. In our tests on 150 semiconductors to which it gave 1 to 4 eV, HSE06 missed the measured gap by 0.3 eV on average, and was up to about 1 eV too narrow in ionic ones.", "The remaining notes are on the crystal's structure and ground state.", "The gap of an oxide of Zn, Cd, In or tetravalent Sn in r²SCAN is often half the real one.", "With spin–orbit coupling a gap in r²SCAN is usually too narrow, so it needn't be nearer the real one than the gap without."], "caution": "Some of these results are doubtful; see the notes after them.", "values": {"refractive_index_at_long_wavelengths": 2.22, "electronic_permittivity": 4.94, "refractive_index_at_589_nm": 2.33, "refractive_index_at_589_nm_by_polarisation": {"across c": 2.39, "along c": 2.19}, "birefringence_at_long_wavelengths": 0.164, "birefringence_at_589_nm": 0.204, "abbe_number": null, "onset_of_direct_absorption_at_1_per_μm_eV": 3.36, "onset_above_band_gap_eV": 1.75, "onset_of_direct_absorption_at_10_per_μm_eV": 3.99, "direct_absorption_at_589_nm_per_μm": 0.087, "efficiency_of_an_ideal_solar_cell_0.5_μm_thick_by_direct_absorption_percent": 3.6}, "structure": {"cell": {"a": 4.063, "c": 11.906}, "sites": [["Sr", "1a", 0, 0, 0], ["Sr", "1b", "1/3", "2/3", 0.4688], ["Zn", "1c", "2/3", "1/3", 0.2556], ["Zn", "1c", "2/3", "1/3", 0.7865], ["O", "1c", "2/3", "1/3", 0.4139], ["O", "1c", "2/3", "1/3", 0.9453], ["Te", "1a", 0, 0, 0.6895], ["S", "1b", "1/3", "2/3", 0.1912]], "relaxed_in": "r²SCAN", "starting_structure": "a calculated one from the Open Quantum Materials Database"}, "ground_state": {"method": "r²SCAN", "program": "our DFT code", "energy_above_hull_meV_per_atom": 26, "magnetic_order": "none"}, "repeats": [{"of": "an absorption spectrum", "report": ["Where the record gives no value, any figure that this repeat has for it isn't a value either.", "Optical spectrum by independent particles, in VASP with r²SCAN, on the structure that r²SCAN relaxed in our DFT code, without excitons, local fields, phonons or spin–orbit coupling. It takes from our DFT code what the highest bands add to ε₁. VASP's own direct gap at our DFT code's k-point is 1.12 eV, against 1.14 in our DFT code. VASP's spectrum is moved to the first run's gaps in HSE06, which weren't repeated here.", "It gives: Kane energy of the transition across the least direct gap, 0.13 eV; photon energy at which absorption reaches 1 per μm, 3.43 eV; height of the onset of absorption above the band gap, 1.82 eV; spread of the onset of absorption between polarisations, 0.30 eV; refractive index at 589 nm, 2.32; birefringence at 589 nm, 0.200; electronic permittivity by independent particles, 4.93; long-wave birefringence by independent particles, 0.161; limiting solar efficiency of a film 500 nm thick, 3.3%.", "What follows moves so much on a coarser k-mesh that VASP's result doesn't count as converged, and so it is set aside: absorption coefficient at 589 nm, 0.11 per μm (0.14 per μm on the coarser).", "A run of VASP's spectrum on a denser k-mesh didn't finish."]}], "notes_on_the_results": {"notes": ["Every transition is moved up by 0.48 eV, which makes the least direct gap 1.61 eV, as in HSE06. That is also its band gap.", "The transition across r²SCAN's least direct gap, at Γ, is weak: its Kane energy 2|p|²/m is 0.13 eV, as a mean over polarisations (0.20 across c and 0.00 along c). That is summed over the 2 transitions within about 0.03 eV of the lowest. The first transition at that point whose mean Kane energy is 1 eV or more lies 1.40 eV higher.", "Direct absorption that is under 1 per μm, but can still matter in a thick piece, begins at the least direct gap of 1.61 eV.", "Some polarisation reaches 1 per μm at 3.07 eV, and at 3.39 eV all of them do, a spread of 0.32 eV. By axis, it is first reached at 3.39 eV across c and 3.07 eV along c.", "Up to 9 eV, the mean ε₂, smoothed, has peaks of 7.0 at 5.2 eV, 8.0 at 6.3 eV and 7.9 at 7.1 eV.", "Light of 589 nm lies above the direct gap, so the index there is the real part of a complex one, which we haven't tested and which can change fast with the wavelength. The mean index rises by 0.0891 from 656 to 486 nm, for an Abbe number of 14.9, which doesn't count, since the crystal absorbs at or near those wavelengths.", "Sunlight (AM1.5G) offers 25.0 mA/cm² above the band gap of 1.61 eV, of which a film 500 nm thick on a mirror, with no reflection at its front, absorbs 3.2. With only the radiative loss of a perfect absorber with that gap, a film's efficiency would be 3.6%.", "Spin–orbit coupling, which is left out, narrows the least direct gap by 0.31 eV, and may move the onsets by as much. The absorption at 589 nm could then be much stronger. A solar cell's efficiency could be far from this one."]}, "run_times": {"this_property": ["Our DFT code, HSE06 single point with band energies (8 atoms, 144 k-points, bands at 1 k-point): 34 s on 16 vCPUs (AMD EPYC).", "Our DFT code, r²SCAN single point with independent-particle optics, 2 runs (8 atoms, 144 k-points): 14 s (1 k-point for the optics, 22 empty bands) and 2.9 min (43 empty bands) on 4 vCPUs (AMD EPYC).", "Together these used 21 vCPU-minutes."]}}